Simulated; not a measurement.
{"formula": "Y2Fe17", "space_group": "R-3m", "property": "orbital make-up of the electronic states", "method": {"name": "r²SCAN, with Löwdin's projections of the states", "program": "our DFT code", "known_error": "In our tests on 61 crystals, our DFT code and VASP agreed within 0.05 eV on a centre and 1 point on a share nine times in ten, but another choice of orbitals often changes a share by 10 to 60% of itself, and typically moves a centre by 0.1 eV, or by 0.3 for an early metal's d and 0.7 for a metal's p."}, "notes": ["Our DFT code projects the states on free atoms' orbitals, made orthogonal by Löwdin's method, and our own script averages over energy, so counts and shares are approximate.", "A shell's centre is the mean energy of the middle 80% of its filled states, over all its element's atoms, and its marks are the means around their 10% and 90% points. Its count includes its share of the bonds, so a formally empty shell has one too.", "Energies are from the Fermi level, and states are counted down to −12 eV, or −17 for Y 4d. A shell may have gaps between its marks, so its centre is a mean and needn't be a level. Weight in a distant band can pull a mark far out, and the centre too.", "Densities of states are of both spins, and are converged to about 5%, except beside narrow peaks and in dips. Those at the Fermi level are averaged over about 0.1 eV, so beside a steep edge they take in its tail.", "The rest of the states lies in shells that aren't named, such as most elements' outer s, or in no orbital, as between the atoms. Most metals' empty p shells aren't projected on, so their neighbours' counts and shares take in part of that weight.", "The d shell of Y is wide enough to take in part of the neighbours' states, so its weight in the filled states and at the Fermi level can be too high.", "The remaining notes are on the crystal's structure and ground state.", "r²SCAN puts the magnetic metals Cr, Fe and Co too low in energy beside many of their compounds, so one that has been made can seem unstable, most of all where that element is among its competing phases.", "r²SCAN can give a metal moments that are too large, or that the real one lacks, and can choose the wrong order."], "structure": {"cell": {"a": 8.559, "c": 12.355}, "sites": [["Y", "6c", 0, 0, 0.3397], ["Fe", "6c", 0, 0, 0.0966], ["Fe", "9d", 0.5, 0, 0.5], ["Fe", "18f", 0.2925, 0, 0], ["Fe", "18h", 0.1663, 0.8337, 0.1784]], "relaxed_in": "r²SCAN", "starting_structure": "a calculated one from the Materials Project"}, "values": {"filled_shells": {"Y 4d": {"electrons_per_atom": 2.3, "centre_eV": -2.18, "lower_mark_eV": -4.7, "upper_mark_eV": -0.5}, "Fe 3d": {"electrons_per_atom": 6.8, "centre_eV": -2.44, "lower_mark_eV": -4.3, "upper_mark_eV": -0.8}}, "states_at_the_fermi_level_per_eV_per_atom": 0.49, "mean_states_per_eV_per_atom_in_ranges_from_the_fermi_level": {"−1.5 to 0 eV": 1.37, "−0.3 to 0 eV": 0.6, "0 to 0.3 eV": 0.43, "0 to 1.5 eV": 0.7}, "shares_at_the_fermi_level_percent": {"Fe 3d": 73, "Y 4d": 7, "the rest": 19}, "states_at_the_fermi_level_per_eV_per_atom_of_its_element": {"Y 4d": 0.34, "Fe 3d": 0.4}}, "ground_state": {"method": "r²SCAN", "program": "our DFT code", "energy_above_hull_meV_per_atom": 12, "magnetic_order": "ferromagnetic"}, "notes_on_the_results": {"notes": ["Within 1.5 eV of the Fermi level the density of states, per eV and atom and averaged over about 0.1 eV, is highest (2.06) at −1.35 eV. Within 1.5 eV of the Fermi level it is lowest (0.39) at +0.10 eV."]}, "run_times": {"this_property": ["Our DFT code, r²SCAN single point with density of states (19 atoms, 6×6×6 k-mesh, 11×11×11 k-mesh for the density of states, spin-polarised): 94 s on 16 vCPUs (AMD EPYC)."]}}